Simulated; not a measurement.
{"formula": "Cu2MoSe4", "space_group": "I-42m", "property": "relaxed structure and formation energy", "method": {"name": "r²SCAN+rVV10", "program": "dft", "known_error": "On layered crystals in our tests, it missed measured formation enthalpies by 0.08 eV per atom and volumes by 1.9% on average. Its competing phases and elements may have used any of our builds. Put on one zero, their energies agreed within 0.13 meV per atom in nine of ten, but about one magnetic run in fifty ended in another state."}, "notes": ["A learned potential took the relaxation's first steps, and DFT finished it. No distortion of lower symmetry was looked for, except any that an order of spins or orbitals brings, so the crystal may be unstable against one.", "The hull is built from a list of measured and predicted phases of these elements, in the same method. Most of those were relaxed by a learned potential and then loosely by DFT, which in a few left the potential's cell as it was.", "In our tests the cohesive energies of 22 transition metals missed by 0.4 eV per atom on average, and a compound carries its elements' errors in proportion.", "The formation energy is relative to fcc Cu, bcc Mo and trigonal Se.", "Our list of phases has no other structure of this formula, so none was compared.", "r²SCAN+rVV10 puts Cu's and Ag's filled d levels too high, so such a compound's gap is typically 0.6 to 1.1 eV too narrow, and can close."], "values": {"formation_energy_eV_per_atom": -0.394, "energy_above_hull_meV_per_atom": 37, "cohesive_energy_eV_per_atom": 3.98, "band_gap_eV": 1.0, "gap_is_direct": false, "least_direct_gap_eV": 1.25, "density_g_per_cm3": 5.51, "volume_Å3_per_atom": 23.2, "magnetic_order": "none", "dimensions_of_bonding": 2, "is_polar": false, "nearest_neighbours_Å": {"Mo–Se": 2.36, "Cu–Se": 2.4}, "neighbours": {"Cu": "4 Se at 2.40 Å and 2 Mo at 2.75 Å [CuSe₄ tetrahedron]", "Mo": "4 Se at 2.36 Å and 4 Cu at 2.75 Å [MoSe₄ tetrahedron]", "Se": "1 Mo at 2.36 Å and 2 Cu at 2.40 Å"}, "shortest_distances_of_other_pairs_Å": {"Cu–Cu": 3.89}, "lowest_mixture_of_other_formulas": [{"formula": "CuSe", "space_group": "P-3m1", "share_of_atoms": 0.571, "formation_energy_eV_per_atom": -0.189, "structure_is_from": "our own calculations"}, {"formula": "MoSe2", "space_group": "R3m", "share_of_atoms": 0.429, "formation_energy_eV_per_atom": -0.754, "structure_is_from": "the Materials Project"}], "energy_above_that_mixture_meV_per_atom": 37}, "structure": {"cell": {"a": 5.502, "c": 10.731}, "sites": [["Cu", "4c", 0, 0.5, 0], ["Mo", "2a", 0, 0, 0], ["Se", "8i", 0.2442, 0.2442, 0.1309]], "relaxed_in": "r²SCAN+rVV10", "before_relaxation": {"source": "a calculated one, made by putting other elements into a structure from the Materials Project or the Crystallography Open Database and relaxing it with the learned potential PET-OMat", "space_group": "I-42m", "cell": {"a": 5.589, "c": 11.258}, "sites": [["Cu", "4c", 0, 0.5, 0], ["Mo", "2a", 0, 0, 0], ["Se", "8i", 0.2414, 0.2414, 0.1259]]}}, "notes_on_the_results": {"notes": ["Through its 4 Se, Cu shares edges with 2 Mo, and corners with 4 Cu (Cu–Se–Cu 108°). Through its 4 Se, Mo shares edges with 4 Cu.", "The strongest bonds, judged by their lengths, form layers, and the shortest contact between those is Se–Se at 3.76 Å.", "No moments survive from a start with parallel spins.", "The band gap is indirect, from the zone-boundary point k = (0.5, 0.5, 0) to the zone-boundary point k = (0, 0, 1). The least direct gap lies at the zone-boundary point k = (0.5, 0.5, 0). Here k is in the reciprocal axes of the conventional cell."]}, "run_times": {"relaxation_and_ground_state": ["r²SCAN+rVV10 single point (7 atoms, 75 k-points, spin-polarised): 7 s on 4 vCPUs (Intel Xeon 6975P-C).", "r²SCAN+rVV10 relaxation (7 atoms, 75 k-points, 7 steps): 4 s on one H100 GPU.", "r²SCAN+rVV10 relaxation (7 atoms, 245 k-points, 2 steps): 11 s on 16 vCPUs (Intel Xeon).", "r²SCAN+rVV10 single point with band energies, 2 runs (7 atoms, 75 k-points): 7 s (bands at 31 k-points) and 11 s (bands at 63 k-points) on 4 vCPUs.", "Together these used 4.6 vCPU-minutes and 4 s of an H100."]}}